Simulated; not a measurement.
{"formula": "Y", "space_group": "P6_3/mmc", "property": "shifts of the vibrations at Γ with pressure", "method": {"name": "harmonic modes at Γ, from force constants by displacements in r²SCAN, in cells with 2% less and more volume, with the shape and atoms relaxed, in the same magnetic order", "program": "The DFT code, with our own scripts for the modes and their slopes", "known_error": "In our only test on a metal, Sb, the slope was nearly twice the measured one, while in 14 insulators without moments, half of 62 measured slopes, all under 10 cm⁻¹ per GPa, were met within 0.4."}, "notes": ["A Grüneisen parameter is −d ln ν/d ln V, and a slope is that times the frequency over the bulk modulus, both at zero pressure and 0 K.", "In our tests, two codes' Grüneisen parameters differed by up to 0.15 for lines above 170 cm⁻¹, and mostly by up to 0.4 for those from 90 to 150, and none under 90 was compared. For a line near 90 cm⁻¹ that pressure softens fast, they were −5.9 and −4.4.", "In our tests on 20 non-magnetic metals in r²SCAN, 1.5 times the k-points along each axis changed the highest line's Grüneisen parameter by 3% or less in 18, and by 10 and 14% in the other two.", "The k-points can move a metal's low modes far: in our tests a denser mesh raised one by half in one metal, and made a large imaginary one real in another.", "The remaining notes are on the crystal's structure and ground state.", "r²SCAN can give a metal moments that are too large, or that the real one lacks, and can choose the wrong order."], "caution": "The crystal's structure or ground state is in some doubt; see the notes after the results.", "structure": {"cell": {"a": 3.641, "c": 5.879}, "sites": [["Y", "2c", "1/3", "2/3", 0.25]], "relaxed_in": "r²SCAN", "starting_structure": "a measured one from the Crystallography Open Database"}, "values": {"highest_mode_slope_cm-1_per_GPa": 6.2, "highest_mode_gruneisen_parameter": 2.0, "least_gruneisen_parameter_of_modes_from_50_cm-1": 0.5, "modes": [{"frequency_cm-1": 95, "symmetry": "E2g", "allowed_in": "Raman", "gruneisen_parameter": 0.5, "slope_cm-1_per_GPa": 1.1}, {"frequency_cm-1": 125, "symmetry": "B1g", "allowed_in": "neither Raman nor infrared", "gruneisen_parameter": 2.0, "slope_cm-1_per_GPa": 6.2}], "bulk_modulus_GPa": 41, "percent_change_of_axes_for_1_percent_of_volume": {"a": 0.31, "c": 0.38}}, "measured": ["Measured: bulk modulus 41.2 GPa (hexagonal).", "Measured: bulk modulus 41.2 GPa (298 K).", "Measured: bulk modulus 41 GPa (298 K)."], "ground_state": {"method": "r²SCAN", "program": "dft", "energy_above_hull_meV_per_atom": 0, "magnetic_order": "ferromagnetic"}, "notes_on_the_results": {"notes": ["A separate calculation of its harmonic spectrum, by frozen waves, found no imaginary mode at its own wavevectors.", "The remaining notes are on the crystal's structure and ground state.", "Learned potentials relaxed some other structures of this formula and put them higher, and DFT didn't calculate them, so one may still be lower."]}, "run_times": {"this_property": ["r²SCAN relaxation in a fixed cell, 7 runs (2 atoms, 3,888 k-points, spin-polarised, 1 step): 7 to 10 s each on 16 vCPUs (AMD EPYC), summing to 57 s.", "r²SCAN finite-difference Γ-point phonons with their ground state, 3 runs (2 atoms, 3,564 k-points, spin-polarised): 44 to 56 s each on 16 vCPUs (AMD EPYC), summing to 2.5 min.", "Together these used 54 vCPU-minutes."]}}